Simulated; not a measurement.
{"formula": "Ba6Ag3Zn", "space_group": "P2_1/m", "property": "Bader charges", "method": {"name": "r²SCAN, with Bader's analysis of the density", "program": "our DFT code", "known_error": "In our tests on over 100 crystals, our DFT code's and VASP's mean charges of an element differed by 0.01 e in the median, and by about 0.3 e at most, in perchlorates, where our DFT code's match a calculation with all the electrons."}, "notes": ["Sites are numbered by element in the order of the structure's list, and are given only where an element's atoms differ by 0.05 e or more.", "A Bader charge is not an oxidation state: in a salt it's usually smaller, and in an alloy it also counts how the atoms share the space.", "Our own script averages the atoms' charges, and gives any maximum of the density on a bond between two like atoms of a non-metal or metalloid to those atoms.", "The remaining notes are on the crystal's structure and ground state.", "r²SCAN can give a metal moments that are too large, or that the real one lacks, and can choose the wrong order."], "caution": "Some of these results are doubtful; see the notes after them.", "structure": {"cell": {"a": 12.921, "b": 4.72, "c": 15.398, "beta": 112.76}, "sites": [["Ba", "2e", 0.02, 0.25, 0.39], ["Ba", "2e", 0.0589, 0.25, 0.9025], ["Ba", "2e", 0.3942, 0.25, 0.5807], ["Ba", "2e", 0.6561, 0.25, 0.9048], ["Ba", "2e", 0.6652, 0.25, 0.2001], ["Ba", "2e", 0.7387, 0.25, 0.6805], ["Ag", "2e", 0.1705, 0.25, 0.1505], ["Ag", "2e", 0.4335, 0.25, 0.9768], ["Ag", "2e", 0.8069, 0.25, 0.4684], ["Zn", "2e", 0.4219, 0.25, 0.2732]], "relaxed_in": "r²SCAN", "starting_structure": "a calculated one from the Alexandria database"}, "values": {"mean_charges_e": null}, "ground_state": {"method": "r²SCAN", "program": "our DFT code", "energy_above_hull_meV_per_atom": 54, "magnetic_order": "ferromagnetic", "kind_of_order_is_decided_in_this_method": false}, "notes_on_the_results": {"notes": ["A run for this analysis departs from the ground state's: a moment differs by 0.51 μB. So one of the two isn't converged, or they are in different states. For that reason its figures, which follow, don't count as the crystal's values.", "Bader charges, in e, as each element's mean: Ba +0.89, Ag −1.34 and Zn −1.33.", "Where an element's atoms differ, their charges by site are: Ba1 +0.84, Ba2 +0.76, Ba3 +0.94, Ba4 +1.06, Ba5 +0.91, Ba6 +0.85, Ag1 −1.43, Ag2 −1.04 and Ag3 −1.55.", "The atoms' regions have mean volumes, in Å³, of: Ba 41.7, Ag 46.2 and Zn 44.3.", "The remaining notes are on the crystal's structure and ground state.", "The magnetic order is undecided, since no order with opposed spins was tried."]}, "run_times": {"this_property": ["Our DFT code, r²SCAN single point with Bader charges, with its SCF unconverged, 2 runs (20 atoms, 120 k-points, spin-polarised): 14 to 18 min each on 16 vCPUs (Intel Xeon).", "Our DFT code, r²SCAN single point with Bader charges, 2 runs (20 atoms, 120 k-points, spin-polarised): 20 to 26 min each on 32 vCPUs (Intel Xeon).", "Together these used 33 vCPU-hours."]}}